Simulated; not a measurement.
{"material": "ScH₂ on ZnSe(001)", "family": "metallic compounds on III–V and II–VI semiconductors", "design": {"semiconductor": "ZnSe", "face": "(001)", "contact": "ScH2"}, "name": "ScH₂ on ZnSe(001)", "semiconductor": "ZnSe", "semiconductor_face": "(001)", "contact": "ScH2", "contact_structure": "relaxed from COD 9009038", "contact_space_group": "Fm-3m", "spin": "none, so any magnetic order is left out", "terminating_element": null, "segregated_element": null, "method": "Periodic cells of alternating semiconductor and contact, each with two interfaces and its own orientation of the contact, which takes the strain. The learned potential PET-MAD chose each cell's endings and arrangement. Our DFT code then relaxed all but the semiconductor's middle in r²SCAN (PAW, 480 eV). A barrier joins r²SCAN's Fermi level to the bulk's HSE06 band edges through the electrostatic potential in that middle, with spin–orbit coupling in the valence edge. It and the interface energy are means of the cell's two interfaces. The interface energy is against the bulk semiconductor and the strained contact, whose strain energy is the learned potential's, at the chemical potentials given, which are in the middle of any range that is left free, and against the pure element for any added atoms. That with no reservoir has each cell at the potentials that favour it least, of those that the two crystals allow. A relaxation has settled once its forces are under 0.12 eV/Å and the next step promises under 0.03 eV, or once they are under 0.35 eV/Å and two steps have gained under 0.03 eV.", "check_against_measurements": {"summary": "This method failed its comparison with measurements on such contacts. Against 47 published barriers of cleanly laid contacts on III–V crystals, nearly all pure metals and two on an antimony-covered face, it was 0.30 eV off (root mean square), and 0.19 eV too low on average. The difference between two contacts on one crystal was 0.22 eV off, which is worse than the 0.17 eV of predicting none, though the difference between two semiconductors under one metal did beat that. These compounds, the ordered alloys and interface energies are unchecked. So these values are this method's, and aren't known to be a real contact's.", "properties": {}}, "notes": ["every interface is clean and at 0 K; the search lets the outer 3 to 4 Å of each crystal mix, which for a reactive metal can take up most or all of the contact, as that may be only 11 Å thick", "the search is short and can miss the lowest arrangement, and the barriers have no image lowering or band bending", "the k-mesh is shifted to leave out the zone's centre, so states at a band's very edge aren't sampled; a negative barrier means that the Fermi level lies in the band, and its size is rough", "VASP supplied the band edges' small steps from the k-mesh to the true extrema, and the spin–orbit shift", "the comparison with measurements above has no II–VI crystal; in a separate one, electron barriers on ZnS, ZnTe and CdTe were nearly 0.4 eV too low"], "caution": "Some of these results are doubtful; see the notes after them.", "electron_barrier_eV": 0.53, "hole_barrier_eV": 1.76, "hse06_band_gap_eV": 2.29, "interface_energy_J_per_m2": -0.52, "interface_energy_with_no_reservoir_J_per_m2": 0.63, "values_are": "means over the cells", "cells_without_a_result": 0, "barrier_standard_error_eV": 0.29, "barrier_standard_error_is": "from these cells' scatter", "chemical_potentials_against_the_elements_eV": {"Zn": -0.85, "Se": -0.85, "Sc": -1.14, "H": -0.57}, "cells": [{"contact_face": "(100)", "contact_strains_percent": [6.4, 6.4], "area_angstrom2": 64.2, "formula": "H50Sc30Se38Zn32", "electron_barrier_eV": 0.82, "hole_barrier_eV": 1.47, "interface_energy_J_per_m2": -0.89, "rough_electron_barriers_at_the_semiconductors_upper_and_lower_faces_from_the_field_in_its_middle_eV": [0.44, 1.19], "k_mesh": [4, 4, 1], "largest_force_eV_per_angstrom": 0.056, "relaxation_settled": true, "thickest_mixed_layer_angstrom": 0.0, "contact_atoms": 80, "contact_atoms_over_3.6_angstrom_from_the_semiconductors": 41, "structure_from_the_learned_potential": {"lattice_angstrom": [[8.015, 0.0, 0.0], [0.0, 8.015, 0.0], [-1.602, -0.806, 37.933]], "species": ["Sc", "Sc", "Sc", "Sc", "Sc", "H", "H", "H", "H", "H", "H", "H", "H", "H", "H", "Sc", "Sc", "Sc", "Sc", "Sc", "Se", "Se", "Se", "Se", "Se", "Zn", "Zn", "Zn", "Zn", "Se", "Se", "Se", "Se", "Zn", "Zn", "Zn", "Zn", "Se", "Se", "Se", "Se", "Zn", "Zn", "Zn", "Zn", "Se", "Se", "Se", "Se", "Zn", "Zn", "Zn", "Zn", "Se", "Se", "Se", "Se", "Zn", "Zn", "Zn", "Zn", "Se", "Se", "Se", "Se", "Zn", "Zn", "Zn", "Zn", "Se", "Se", "Se", "Se", "Zn", "Zn", "Zn", "Zn", "Se", "Se", "Se", "Se", "Zn", "Zn", "Zn", "Zn", "Se", "Se", "Se", "Se", "Se", "Sc", "Sc", "Sc", "Sc", "Sc", "H", "H", "H", "H", "H", "H", "H", "H", "H", "H", "Sc", "Sc", "Sc", "Sc", "Sc", "H", "H", "H", "H", "H", "H", "H", "H", "H", "H", "Sc", "Sc", "Sc", "Sc", "Sc", "H", "H", "H", "H", "H", "H", "H", "H", "H", "H", "Sc", "Sc", "Sc", "Sc", "Sc", "H", "H", "H", "H", "H", "H", "H", "H", "H", "H"], "cartesian_positions_angstrom": [[-0.0, 6.009, -15.562], [6.402, 1.211, -15.543], [1.612, 2.793, -15.544], [3.212, 7.625, -15.524], [4.804, 4.394, -15.524], [4.007, 6.007, -14.455], [1.591, 6.795, -14.447], [6.417, 5.224, -14.447], [0.796, 4.386, -14.428], [7.216, 7.626, -14.428], [2.385, 1.184, -14.408], [5.627, 2.812, -14.406], [-0.004, 2.002, -14.418], [3.188, 3.609, -14.404], [4.82, 0.395, -14.4], [2.393, 5.183, -13.201], [5.622, 6.824, -13.2], [7.202, 3.62, -13.181], [0.814, 0.372, -13.181], [4.01, 1.997, -12.913], [4.821, 4.489, -12.121], [3.195, 7.52, -12.119], [0.001, 6.006, -12.056], [1.554, 2.78, -12.061], [6.464, 1.216, -12.06], [5.211, 1.833, -9.871], [2.81, 2.175, -9.882], [2.798, 6.253, -9.594], [5.205, 5.774, -9.592], [1.96, 0.221, -8.513], [6.058, 3.792, -8.515], [5.965, 7.897, -8.526], [2.054, 4.123, -8.529], [0.045, 4.0, -7.1], [7.972, 0.009, -7.098], [3.978, 0.018, -7.073], [4.043, 3.992, -7.075], [4.006, 6.011, -5.673], [4.007, 2.005, -5.648], [0.0, 6.011, -5.686], [0.0, 2.005, -5.667], [6.011, 2.004, -4.25], [6.011, 6.011, -4.25], [2.004, 2.004, -4.25], [2.004, 6.011, -4.25], [6.011, 4.007, -2.834], [6.011, 8.014, -2.834], [2.004, 4.007, -2.834], [2.004, 8.014, -2.834], [0.0, 8.014, -1.417], [0.0, 4.007, -1.417], [4.007, 8.014, -1.417], [4.007, 4.007, -1.417], [0.0, 2.004, 0.0], [0.0, 6.011, 0.0], [4.007, 2.004, 0.0], [4.007, 6.011, 0.0], [2.004, 6.011, 1.417], [2.004, 2.004, 1.417], [6.011, 6.011, 1.417], [6.011, 2.004, 1.417], [2.004, 8.014, 2.834], [2.004, 4.007, 2.834], [6.011, 8.014, 2.834], [6.011, 4.007, 2.834], [4.007, 4.007, 4.25], [4.007, 8.014, 4.25], [0.0, 4.007, 4.25], [0.0, 0.0, 4.25], [4.004, 6.011, 5.683], [4.002, 2.003, 5.649], [-0.003, 6.01, 5.681], [-0.003, 2.003, 5.708], [5.965, 2.096, 7.079], [2.041, 1.909, 7.082], [6.009, 6.123, 7.082], [2.0, 5.898, 7.083], [6.236, 4.122, 8.485], [1.77, 7.897, 8.489], [5.798, 0.11, 8.553], [2.207, 3.897, 8.554], [7.824, 0.822, 9.836], [0.179, 3.2, 9.837], [4.278, 4.074, 9.843], [3.728, 7.958, 9.844], [4.004, 6.014, 11.604], [5.476, 2.831, 11.861], [2.533, 1.185, 11.861], [7.23, 7.552, 11.94], [0.777, 4.478, 11.944], [8.011, 2.007, 12.745], [6.373, 5.205, 13.02], [1.632, 6.828, 13.02], [3.18, 3.61, 13.044], [4.826, 0.408, 13.046], [4.762, 4.455, 14.204], [3.243, 7.577, 14.205], [2.428, 5.237, 14.207], [5.578, 6.79, 14.207], [1.611, 2.794, 14.204], [7.165, 3.615, 14.204], [0.84, 0.397, 14.202], [6.395, 1.224, 14.204], [8.011, 6.017, 14.253], [4.003, 2.006, 14.261], [7.222, 7.624, 15.353], [0.788, 4.402, 15.352], [5.615, 2.804, 15.374], [2.396, 1.206, 15.376], [4.005, 6.013, 15.425], [8.012, 6.009, 16.524], [4.812, 4.4, 16.535], [1.591, 2.797, 16.517], [6.418, 1.208, 16.517], [3.198, 7.619, 16.537], [4.003, 2.005, 16.539], [0.789, 0.406, 16.518], [5.622, 6.822, 16.532], [2.384, 5.201, 16.532], [7.218, 3.602, 16.518], [4.81, 0.402, 17.711], [1.599, 6.81, 17.708], [6.414, 5.208, 17.708], [3.202, 3.602, 17.71], [8.014, 2.002, 17.703], [5.612, 6.808, 18.876], [1.599, 2.803, 18.879], [2.401, 5.204, 18.877], [6.411, 1.199, 18.877], [7.213, 3.601, 18.874], [3.202, 7.611, 18.882], [4.006, 2.0, 18.881], [8.014, 6.007, 18.878], [0.8, 0.395, 18.876], [4.805, 4.404, 18.879], [2.404, 1.197, 20.044], [7.213, 7.608, 20.041], [4.005, 6.005, 20.04], [0.803, 4.404, 20.043], [5.61, 2.802, 20.04], [3.202, 7.613, 21.231], [7.214, 3.599, 21.221], [8.016, 6.007, 21.218], [3.998, 1.997, 21.231], [4.804, 4.398, 21.218], [0.807, 0.396, 21.23], [1.606, 2.792, 21.23], [5.606, 6.809, 21.221], [6.41, 1.195, 21.222], [2.403, 5.204, 21.223]]}, "structure_relaxed_in_r2scan": {"lattice_angstrom": [[8.015, 0.0, 0.0], [0.0, 8.015, 0.0], [-1.598, -0.795, 37.774]], "species": ["Sc", "Sc", "Sc", "Sc", "Sc", "H", "H", "H", "H", "H", "H", "H", "H", "H", "H", "Sc", "Sc", "Sc", "Sc", "Sc", "Se", "Se", "Se", "Se", "Se", "Zn", "Zn", "Zn", "Zn", "Se", "Se", "Se", "Se", "Zn", "Zn", "Zn", "Zn", "Se", "Se", "Se", "Se", "Zn", "Zn", "Zn", "Zn", "Se", "Se", "Se", "Se", "Zn", "Zn", "Zn", "Zn", "Se", "Se", "Se", "Se", "Zn", "Zn", "Zn", "Zn", "Se", "Se", "Se", "Se", "Zn", "Zn", "Zn", "Zn", "Se", "Se", "Se", "Se", "Zn", "Zn", "Zn", "Zn", "Se", "Se", "Se", "Se", "Zn", "Zn", "Zn", "Zn", "Se", "Se", "Se", "Se", "Se", "Sc", "Sc", "Sc", "Sc", "Sc", "H", "H", "H", "H", "H", "H", "H", "H", "H", "H", "Sc", "Sc", "Sc", "Sc", "Sc", "H", "H", "H", "H", "H", "H", "H", "H", "H", "H", "Sc", "Sc", "Sc", "Sc", "Sc", "H", "H", "H", "H", "H", "H", "H", "H", "H", "H", "Sc", "Sc", "Sc", "Sc", "Sc", "H", "H", "H", "H", "H", "H", "H", "H", "H", "H"], "cartesian_positions_angstrom": [[-0.003, 6.007, -15.524], [6.401, 1.208, -15.531], [1.606, 2.791, -15.536], [3.201, 7.614, -15.489], [4.804, 4.398, -15.487], [4.003, 6.006, -14.454], [1.595, 6.801, -14.45], [6.412, 5.212, -14.45], [0.792, 4.376, -14.433], [7.215, 7.637, -14.433], [2.403, 1.199, -14.403], [5.603, 2.8, -14.404], [-0.003, 1.999, -14.421], [3.197, 3.584, -14.396], [4.808, 0.414, -14.396], [2.395, 5.191, -13.268], [5.611, 6.822, -13.267], [7.193, 3.615, -13.245], [0.815, 0.384, -13.244], [4.002, 1.999, -13.04], [4.816, 4.48, -12.156], [3.191, 7.532, -12.154], [-0.004, 6.006, -12.136], [1.564, 2.781, -12.09], [6.442, 1.218, -12.093], [5.202, 1.838, -9.891], [2.81, 2.165, -9.893], [2.832, 6.208, -9.535], [5.183, 5.812, -9.534], [1.948, 0.202, -8.528], [6.068, 3.801, -8.529], [6.003, 7.933, -8.522], [2.012, 4.088, -8.523], [0.027, 3.987, -7.09], [7.988, 0.019, -7.089], [3.984, 0.02, -7.094], [4.03, 3.986, -7.095], [4.007, 6.01, -5.672], [4.007, 2.003, -5.647], [0.0, 6.01, -5.68], [-0.0, 2.003, -5.643], [6.011, 2.004, -4.25], [6.011, 6.011, -4.25], [2.004, 2.004, -4.25], [2.004, 6.011, -4.25], [6.011, 4.007, -2.834], [6.011, 8.014, -2.834], [2.004, 4.007, -2.834], [2.004, 8.014, -2.834], [0.0, 8.014, -1.417], [0.0, 4.007, -1.417], [4.007, 8.014, -1.417], [4.007, 4.007, -1.417], [0.0, 2.004, 0.0], [0.0, 6.011, 0.0], [4.007, 2.004, 0.0], [4.007, 6.011, 0.0], [2.004, 6.011, 1.417], [2.004, 2.004, 1.417], [6.011, 6.011, 1.417], [6.011, 2.004, 1.417], [2.004, 8.014, 2.834], [2.004, 4.007, 2.834], [6.011, 8.014, 2.834], [6.011, 4.007, 2.834], [4.007, 4.007, 4.25], [4.007, 8.014, 4.25], [0.0, 4.007, 4.25], [0.0, 0.0, 4.25], [4.007, 6.011, 5.687], [4.007, 2.004, 5.649], [-0.001, 6.011, 5.682], [-0.001, 2.004, 5.716], [5.963, 2.095, 7.098], [2.05, 1.916, 7.097], [6.012, 6.126, 7.099], [2.002, 5.899, 7.098], [6.251, 4.124, 8.498], [1.76, 7.901, 8.496], [5.783, 0.108, 8.576], [2.231, 3.903, 8.575], [7.812, 0.825, 9.863], [0.201, 3.187, 9.865], [4.305, 4.102, 9.881], [3.707, 7.932, 9.879], [4.007, 6.016, 11.642], [5.483, 2.84, 11.9], [2.533, 1.175, 11.895], [7.24, 7.583, 11.969], [0.774, 4.447, 11.968], [8.015, 2.007, 12.947], [6.395, 5.203, 13.107], [1.62, 6.828, 13.108], [3.183, 3.589, 13.142], [4.832, 0.426, 13.141], [4.773, 4.457, 14.238], [3.242, 7.573, 14.237], [2.428, 5.237, 14.232], [5.587, 6.793, 14.233], [1.59, 2.772, 14.226], [7.179, 3.586, 14.23], [0.836, 0.43, 14.229], [6.426, 1.241, 14.228], [8.014, 6.014, 14.274], [4.006, 2.008, 14.296], [7.227, 7.62, 15.427], [0.784, 4.409, 15.426], [5.617, 2.801, 15.444], [2.399, 1.213, 15.442], [4.008, 6.014, 15.467], [8.013, 6.014, 16.529], [4.813, 4.408, 16.538], [1.589, 2.801, 16.526], [6.424, 1.214, 16.526], [3.204, 7.621, 16.539], [4.008, 2.006, 16.545], [0.795, 0.41, 16.529], [5.624, 6.819, 16.532], [2.391, 5.209, 16.531], [7.219, 3.605, 16.53], [4.815, 0.404, 17.679], [1.602, 6.814, 17.676], [6.414, 5.214, 17.685], [3.201, 3.609, 17.67], [8.014, 2.009, 17.692], [5.612, 6.813, 18.832], [1.609, 2.813, 18.832], [2.404, 5.212, 18.835], [6.413, 1.203, 18.83], [7.213, 3.614, 18.832], [3.201, 7.615, 18.832], [4.005, 2.013, 18.832], [8.019, 6.014, 18.834], [0.805, 0.396, 18.831], [4.804, 4.408, 18.834], [2.406, 1.204, 19.943], [7.215, 7.616, 19.947], [4.005, 6.013, 19.955], [0.804, 4.412, 19.956], [5.609, 2.808, 19.947], [3.2, 7.625, 21.122], [7.212, 3.605, 21.114], [8.018, 6.018, 21.111], [3.997, 2.005, 21.116], [4.806, 4.407, 21.112], [0.814, 0.404, 21.117], [1.612, 2.798, 21.122], [5.61, 6.818, 21.114], [6.412, 1.204, 21.114], [2.408, 5.211, 21.114]]}}, {"contact_face": "(111)", "contact_strains_percent": [1.0, -2.9], "area_angstrom2": 48.2, "formula": "H46Sc25Se28Zn24", "electron_barrier_eV": 0.24, "hole_barrier_eV": 2.05, "interface_energy_J_per_m2": -0.15, "k_mesh": [6, 4, 1], "largest_force_eV_per_angstrom": 0.103, "relaxation_settled": true, "thickest_mixed_layer_angstrom": 0.0, "contact_atoms": 71, "contact_atoms_over_3.6_angstrom_from_the_semiconductors": 45, "structure_from_the_learned_potential": {"lattice_angstrom": [[4.007, 4.007, 0.0], [-8.015, 4.007, 0.0], [3.112, 0.528, 38.005]], "species": ["H", "H", "H", "H", "H", "H", "H", "H", "H", "H", "Sc", "Sc", "Sc", "Sc", "Sc", "H", "H", "H", "Se", "Se", "Se", "Zn", "Zn", "Zn", "Se", "Se", "Se", "Zn", "Zn", "Zn", "Se", "Se", "Se", "Zn", "Zn", "Zn", "Se", "Se", "Se", "Zn", "Zn", "Zn", "Se", "Se", "Se", "Zn", "Zn", "Zn", "Se", "Se", "Se", "Zn", "Zn", "Zn", "Se", "Se", "Se", "Zn", "Zn", "Zn", "Se", "Se", "Se", "Zn", "Zn", "Zn", "Se", "Se", "Se", "Se", "H", "Sc", "Sc", "Sc", "Sc", "Sc", "H", "H", "H", "H", "H", "H", "H", "H", "H", "H", "H", "H", "Sc", "Sc", "Sc", "Sc", "Sc", "H", "H", "H", "H", "H", "H", "H", "H", "H", "H", "Sc", "Sc", "Sc", "Sc", "Sc", "H", "H", "H", "H", "H", "H", "H", "H", "H", "H", "Sc", "Sc", "Sc", "Sc", "Sc"], "cartesian_positions_angstrom": [[-5.614, 5.352, -15.462], [-2.395, 6.162, -15.469], [-3.197, 2.943, -15.46], [-0.826, 0.555, -15.434], [0.016, 3.791, -15.415], [-0.563, 5.639, -14.14], [-3.755, 4.851, -14.132], [-1.265, 2.435, -14.074], [-6.988, 3.995, -14.07], [1.828, 3.155, -13.993], [-5.618, 5.322, -13.459], [-2.348, 6.147, -13.452], [-0.8, 0.495, -13.42], [-3.226, 2.989, -13.43], [-0.027, 3.864, -13.33], [1.41, 5.128, -13.329], [-5.107, 3.559, -12.875], [-1.917, 4.295, -12.742], [-4.112, 6.385, -11.456], [0.123, 2.0, -11.419], [-0.003, 5.728, -11.222], [-2.024, 6.048, -9.92], [-1.963, 1.971, -9.894], [2.021, 2.031, -9.842], [-2.035, 4.009, -8.57], [-6.0, 4.017, -8.525], [2.028, 4.014, -8.473], [-0.03, 4.021, -7.098], [-3.996, 3.993, -7.077], [-7.991, 4.01, -7.049], [-4.0, 6.0, -5.686], [-0.002, 2.021, -5.691], [-0.005, 6.007, -5.687], [-2.004, 2.004, -4.25], [-2.004, 6.011, -4.25], [2.004, 2.004, -4.25], [-2.004, 4.007, -2.834], [-6.011, 4.007, -2.834], [2.004, 4.007, -2.834], [0.0, 0.0, -1.417], [0.0, 4.007, -1.417], [-4.007, 4.007, -1.417], [0.0, 2.004, 0.0], [0.0, 6.011, 0.0], [-4.007, 6.011, 0.0], [-2.004, 6.011, 1.417], [2.004, 2.004, 1.417], [-2.004, 2.004, 1.417], [-6.011, 4.007, 2.834], [2.004, 4.007, 2.834], [-2.004, 4.007, 2.834], [0.0, 4.007, 4.25], [-4.007, 4.007, 4.25], [-8.014, 4.007, 4.25], [-0.008, 6.01, 5.701], [-3.959, 5.996, 5.674], [-0.053, 2.018, 5.676], [-6.013, 6.004, 6.965], [-2.039, 2.062, 7.125], [-1.981, 5.96, 7.134], [2.01, 3.978, 8.408], [-6.004, 4.035, 8.433], [-2.021, 4.009, 8.726], [-4.007, 7.999, 9.78], [0.112, 3.764, 9.9], [-4.126, 4.229, 9.98], [0.186, 1.781, 11.413], [-4.356, 6.24, 11.469], [-5.181, 3.056, 11.843], [1.091, 4.869, 11.846], [-2.023, 3.996, 12.828], [1.731, 2.811, 13.405], [-7.186, 3.732, 13.431], [-1.452, 2.156, 13.527], [-3.852, 4.561, 13.565], [-0.697, 5.307, 13.648], [2.891, 4.27, 14.11], [0.371, 1.547, 14.167], [-5.738, 4.881, 14.148], [-2.49, 5.926, 14.217], [-0.101, 3.505, 14.222], [-4.455, 6.384, 14.245], [-3.329, 2.67, 14.261], [-7.111, 3.722, 15.538], [1.719, 2.891, 15.539], [-1.46, 2.113, 15.579], [-3.876, 4.532, 15.596], [-0.663, 5.331, 15.652], [-2.519, 5.869, 16.336], [-3.323, 2.67, 16.322], [3.052, 4.259, 16.305], [-5.739, 5.044, 16.312], [-0.13, 3.473, 16.332], [1.228, 4.803, 16.996], [0.411, 1.585, 16.976], [-5.195, 3.214, 17.001], [-1.981, 4.011, 17.013], [-4.405, 6.408, 16.98], [-2.533, 5.865, 18.377], [-3.332, 2.658, 18.378], [3.079, 4.256, 18.352], [-5.738, 5.06, 18.358], [-0.125, 3.456, 18.375], [-4.393, 6.409, 19.071], [-5.193, 3.205, 19.071], [1.222, 4.803, 19.068], [0.42, 1.596, 19.066], [-1.987, 4.005, 19.073], [-0.639, 5.348, 19.762], [-1.437, 2.14, 19.754], [-7.054, 3.744, 19.77], [-3.85, 4.549, 19.767], [1.765, 2.94, 19.768], [-4.391, 6.403, 21.14], [-5.196, 3.199, 21.133], [1.223, 4.796, 21.134], [0.428, 1.597, 21.139], [-1.987, 4.002, 21.13], [1.786, 2.951, 21.828], [-7.049, 3.732, 21.832], [-0.64, 5.356, 21.814], [-1.441, 2.146, 21.794], [-3.857, 4.545, 21.83]]}, "structure_relaxed_in_r2scan": {"lattice_angstrom": [[4.007, 4.007, 0.0], [-8.015, 4.007, 0.0], [3.125, 0.549, 37.958]], "species": ["H", "H", "H", "H", "H", "H", "H", "H", "H", "H", "Sc", "Sc", "Sc", "Sc", "Sc", "H", "H", "H", "Se", "Se", "Se", "Zn", "Zn", "Zn", "Se", "Se", "Se", "Zn", "Zn", "Zn", "Se", "Se", "Se", "Zn", "Zn", "Zn", "Se", "Se", "Se", "Zn", "Zn", "Zn", "Se", "Se", "Se", "Zn", "Zn", "Zn", "Se", "Se", "Se", "Zn", "Zn", "Zn", "Se", "Se", "Se", "Zn", "Zn", "Zn", "Se", "Se", "Se", "Zn", "Zn", "Zn", "Se", "Se", "Se", "Se", "H", "Sc", "Sc", "Sc", "Sc", "Sc", "H", "H", "H", "H", "H", "H", "H", "H", "H", "H", "H", "H", "Sc", "Sc", "Sc", "Sc", "Sc", "H", "H", "H", "H", "H", "H", "H", "H", "H", "H", "Sc", "Sc", "Sc", "Sc", "Sc", "H", "H", "H", "H", "H", "H", "H", "H", "H", "H", "Sc", "Sc", "Sc", "Sc", "Sc"], "cartesian_positions_angstrom": [[-5.62, 5.346, -15.466], [-2.403, 6.157, -15.487], [-3.195, 2.936, -15.475], [-0.829, 0.551, -15.436], [0.018, 3.79, -15.413], [-0.556, 5.634, -14.147], [-3.771, 4.838, -14.123], [-1.286, 2.421, -14.075], [-6.978, 3.986, -14.053], [1.826, 3.158, -13.98], [-5.61, 5.3, -13.475], [-2.344, 6.127, -13.492], [-0.8, 0.505, -13.439], [-3.241, 2.985, -13.455], [-0.056, 3.868, -13.36], [1.414, 5.116, -13.188], [-5.117, 3.548, -12.822], [-1.931, 4.284, -12.712], [-4.105, 6.4, -11.454], [0.109, 2.013, -11.413], [0.004, 5.731, -11.168], [-2.035, 6.069, -9.951], [-1.947, 1.981, -9.923], [2.019, 2.035, -9.886], [-2.033, 4.02, -8.54], [-6.012, 4.032, -8.497], [2.034, 4.012, -8.453], [-0.026, 4.026, -7.116], [-3.998, 3.991, -7.092], [-7.996, 4.01, -7.051], [-4.001, 5.998, -5.661], [-0.002, 2.025, -5.666], [-0.003, 6.008, -5.663], [-2.004, 2.004, -4.25], [-2.004, 6.011, -4.25], [2.004, 2.004, -4.25], [-2.004, 4.007, -2.834], [-6.011, 4.007, -2.834], [2.004, 4.007, -2.834], [0.0, 0.0, -1.417], [0.0, 4.007, -1.417], [-4.007, 4.007, -1.417], [0.0, 2.004, 0.0], [0.0, 6.011, 0.0], [-4.007, 6.011, 0.0], [-2.004, 6.011, 1.417], [2.004, 2.004, 1.417], [-2.004, 2.004, 1.417], [-6.011, 4.007, 2.834], [2.004, 4.007, 2.834], [-2.004, 4.007, 2.834], [0.0, 4.007, 4.25], [-4.007, 4.007, 4.25], [-8.014, 4.007, 4.25], [-0.005, 6.01, 5.689], [-3.958, 5.998, 5.664], [-0.052, 2.017, 5.667], [-6.012, 6.006, 6.989], [-2.041, 2.058, 7.158], [-1.977, 5.964, 7.161], [2.015, 3.973, 8.419], [-5.993, 4.039, 8.437], [-2.019, 4.012, 8.727], [-3.986, 7.993, 9.843], [0.114, 3.753, 9.969], [-4.112, 4.235, 10.058], [0.187, 1.766, 11.449], [-4.392, 6.254, 11.487], [-5.199, 3.03, 11.832], [1.085, 4.879, 11.855], [-2.028, 3.99, 12.786], [1.715, 2.83, 13.436], [-7.176, 3.724, 13.438], [-1.478, 2.17, 13.558], [-3.844, 4.533, 13.569], [-0.715, 5.281, 13.671], [2.903, 4.257, 14.054], [0.36, 1.545, 14.33], [-5.75, 4.895, 14.082], [-2.496, 5.929, 14.198], [-0.098, 3.498, 14.214], [-4.453, 6.371, 14.366], [-3.341, 2.672, 14.258], [-7.111, 3.716, 15.526], [1.713, 2.897, 15.53], [-1.477, 2.109, 15.582], [-3.888, 4.519, 15.584], [-0.666, 5.333, 15.654], [-2.513, 5.868, 16.307], [-3.322, 2.682, 16.279], [3.036, 4.26, 16.272], [-5.74, 5.028, 16.28], [-0.134, 3.488, 16.306], [1.229, 4.813, 16.984], [0.408, 1.589, 16.951], [-5.189, 3.221, 16.986], [-1.975, 4.026, 16.999], [-4.408, 6.408, 16.953], [-2.536, 5.867, 18.349], [-3.332, 2.662, 18.359], [3.073, 4.26, 18.314], [-5.74, 5.062, 18.319], [-0.128, 3.457, 18.348], [-4.395, 6.417, 19.037], [-5.198, 3.218, 19.037], [1.23, 4.805, 19.033], [0.426, 1.597, 19.037], [-1.981, 4.01, 19.039], [-0.63, 5.36, 19.736], [-1.432, 2.156, 19.729], [-7.05, 3.753, 19.752], [-3.842, 4.555, 19.746], [1.768, 2.948, 19.746], [-4.382, 6.408, 21.094], [-5.194, 3.202, 21.088], [1.221, 4.809, 21.09], [0.437, 1.605, 21.114], [-1.993, 4.009, 21.092], [1.8, 2.965, 21.801], [-7.044, 3.736, 21.804], [-0.636, 5.36, 21.792], [-1.44, 2.15, 21.778], [-3.848, 4.558, 21.811]]}}], "notes_on_the_results": {"notes": ["in cells 1 and 2 the two interfaces together are rich in the semiconductor's anions, as the search could choose among a face's endings and add atoms; a real contact with fewer to draw on could have another barrier", "a negative interface energy may mean that the two crystals gain by reacting, or may come from where a free chemical potential was put in its range. The barrier is that of the arrangements found, and another search could give a different one", "the search could add or remove atoms at the chemical potentials given, as if from a reservoir, and the interface energy includes what that gained; had the two crystals been their only source, with pure elements left over, the same cells would give 0.63 J/m², or less if those elements reacted in turn", "the calculated gap is 0.2 to 0.4 eV narrower than the measured one"]}, "run_times": ["structure search with the learned potential PET-MAD, 3 runs (123 to 244 atoms): 920 to 1,850 s each on 16 vCPUs (AMD EPYC).", "r²SCAN relaxation in our DFT code, 2 runs (123 to 150 atoms): 117 to 326 s each on 16 vCPUs (AMD EPYC, Intel Xeon).", "r²SCAN single point in our DFT code (150 atoms): 782 s on 16 vCPUs (AMD EPYC).", "r²SCAN single point in our DFT code (123 atoms): 123 s on 16 vCPUs (AMD EPYC)."]}